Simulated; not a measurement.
{"formula": "La2Au4GeSi3", "space_group": "P-4m2", "property": "orbital make-up of the electronic states", "method": {"name": "r²SCAN, with Löwdin's projections of the states", "program": "our DFT code", "known_error": "In our tests on 61 crystals, our DFT code and VASP agreed within 0.05 eV on a centre and 1 point on a share nine times in ten, but another choice of orbitals often changes a share by 10 to 60% of itself, and typically moves a centre by 0.1 eV, or by 0.3 for an early metal's d and 0.7 for a metal's p."}, "notes": ["Our DFT code projects the states on free atoms' orbitals, made orthogonal by Löwdin's method, and our own script averages over energy, so counts and shares are approximate.", "A shell's centre is the mean energy of the middle 80% of its filled states, over all its element's atoms, and its marks are the means around their 10% and 90% points. Its count includes its share of the bonds, so a formally empty shell has one too.", "Energies are from the Fermi level, and states are counted down to −12 eV, or −17 for La 5d, Ge 4s, Ge 4p and Si 3p. A shell may have gaps between its marks, so its centre is a mean and needn't be a level. Weight in a distant band can pull a mark far out, and the centre too.", "Densities of states are of both spins, and are converged to about 5%, except beside narrow peaks and in dips. Those at the Fermi level are averaged over about 0.1 eV, so beside a steep edge they take in its tail.", "The rest of the states lies in shells that aren't named, such as most elements' outer s, or in no orbital, as between the atoms. Most metals' empty p shells aren't projected on, so their neighbours' counts and shares take in part of that weight.", "The d shell of La is wide enough to take in part of the neighbours' states, so its weight in the filled states and at the Fermi level can be too high.", "The f shell of La is empty in the free atom, so its count is mixed in from other states, and its weight in the filled states and at the Fermi level depends much on the projection.", "These states are calculated without spin–orbit coupling, which would split Au 5d."], "values": {"filled_shells": {"La 5d": {"electrons_per_atom": 2.2, "centre_eV": -2.85, "lower_mark_eV": -8.2, "upper_mark_eV": -0.4}, "La 4f": {"electrons_per_atom": 0.2, "centre_eV": -2.03, "lower_mark_eV": -6.2, "upper_mark_eV": -0.2}, "Au 5d": {"electrons_per_atom": 9.5, "centre_eV": -5.65, "lower_mark_eV": -7.0, "upper_mark_eV": -3.7}, "Ge 4s": {"electrons_per_atom": 1.6, "centre_eV": -8.68, "lower_mark_eV": -11.3, "upper_mark_eV": -2.2}, "Ge 4p": {"electrons_per_atom": 2.8, "centre_eV": -3.84, "lower_mark_eV": -7.8, "upper_mark_eV": -0.9}, "Si 3p": {"electrons_per_atom": 3.0, "centre_eV": -3.6, "lower_mark_eV": -7.0, "upper_mark_eV": -0.7}}, "states_at_the_fermi_level_per_eV_per_atom": 0.29, "mean_states_per_eV_per_atom_in_ranges_from_the_fermi_level": {"−1.5 to 0 eV": 0.43, "−0.3 to 0 eV": 0.38, "0 to 0.3 eV": 0.28, "0 to 1.5 eV": 0.31}, "shares_at_the_fermi_level_percent": {"La 5d": 30, "Si 3p": 28, "Au 5d": 13, "Ge 4p": 8, "La 4f": 6, "Ge 4s": 2, "the rest": 14}, "states_at_the_fermi_level_per_eV_per_atom_of_its_element": {"La 5d": 0.44, "La 4f": 0.082, "Au 5d": 0.093, "Ge 4s": 0.045, "Ge 4p": 0.24, "Si 3p": 0.28}}, "structure": {"cell": {"a": 4.44, "c": 10.182}, "sites": [["La", "2g", 0, 0.5, 0.2496], ["Au", "1a", 0, 0, 0], ["Au", "1b", 0.5, 0.5, 0], ["Au", "2g", 0, 0.5, 0.6291], ["Ge", "1c", 0.5, 0.5, 0.5], ["Si", "1d", 0, 0, 0.5], ["Si", "2g", 0, 0.5, 0.8706]], "relaxed_in": "r²SCAN", "starting_structure": "a calculated one from the Alexandria database"}, "ground_state": {"method": "r²SCAN", "program": "our DFT code", "energy_above_hull_meV_per_atom": 20, "magnetic_order": "none"}, "notes_on_the_results": {"notes": ["Within 1.5 eV of the Fermi level the density of states, per eV and atom and averaged over about 0.1 eV, is highest (0.52) at the lower end of that range. Within 1.5 eV of the Fermi level it is lowest (0.22) at +0.65 eV."]}, "run_times": {"this_property": ["Our DFT code, r²SCAN single point with density of states (10 atoms, 256 k-points, 1,575-point k-mesh for the density of states): 33 s on 16 vCPUs (AMD EPYC)."]}}